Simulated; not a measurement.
{"formula": "LiTlGeF6", "space_group": "P312", "property": "relaxed structure and formation energy", "method": {"name": "r²SCAN", "program": "our DFT code", "known_error": "On oxides and halides in our tests, it missed measured formation enthalpies by 0.07 eV per atom and volumes by 1% on average. Its competing phases and elements may have used any of our builds. Put on one zero, their energies agreed within 0.13 meV per atom in nine of ten, but about one magnetic run in fifty ended in another state."}, "notes": ["A learned potential took the relaxation's first steps, and DFT finished it. No distortion of lower symmetry was looked for, except any that an order of spins or orbitals brings, so the crystal may be unstable against one.", "The values with spin–orbit coupling rest on a further run, with no atom moved. All the others leave it out. In our tests on six compounds, our DFT code and VASP differed by 0.01 eV per atom on average in the coupling's effect on the formation energy.", "The hull is built from a list of measured and predicted phases of these elements, in the same method. Most of those were relaxed by a learned potential and then loosely by DFT, which in a few left the potential's cell as it was.", "Without spin–orbit coupling, which lowers free atoms of Tl, Pb, Bi and Po, the cohesive energy is too high.", "The formation energy is relative to bcc Li, hcp Tl, diamond Ge and F₂ molecules.", "Our list of phases has no other structure of this formula, so none was compared.", "Without spin–orbit coupling, the gap in r²SCAN of a halide of Tl or Pb is typically about 10% too narrow.", "With spin–orbit coupling a gap in r²SCAN is usually too narrow, so it needn't be nearer the real one than the gap without."], "values": {"formation_energy_eV_per_atom": -2.698, "energy_above_hull_meV_per_atom": 17, "cohesive_energy_eV_per_atom": 4.12, "band_gap_eV": 5.47, "gap_is_direct": false, "least_direct_gap_eV": 5.69, "density_g_per_cm3": 4.78, "volume_Å3_per_atom": 15.37, "magnetic_order": "none", "formation_energy_with_spin_orbit_eV_per_atom": -2.674, "band_gap_with_spin_orbit_eV": 5.23, "least_direct_gap_with_spin_orbit_eV": 5.32, "dimensions_of_bonding": 3, "is_polar": false, "nearest_neighbours_Å": {"Ge–F": 1.81, "Li–F": 2.03, "Tl–F": 2.78}, "neighbours": {"Li": "6 F at 2.03 Å [LiF₆ octahedron, angles 74 to 96°]", "Tl": "6 F at 2.78 Å", "Ge": "6 F at 1.81 Å [GeF₆ octahedron, angles 85 to 95°]", "F": "1 Ge at 1.81 Å, 1 Li at 2.03 Å and 1 Tl at 2.78 Å"}, "shortest_distances_of_other_pairs_Å": {"Li–Ge": 2.96}, "lowest_mixture_of_other_formulas": [{"formula": "Li2GeF6", "space_group": "P4_2/mnm", "share_of_atoms": 0.5, "formation_energy_eV_per_atom": -2.968, "structure_is_from": "the Materials Project"}, {"formula": "Tl2GeF6", "space_group": "P-3m1", "share_of_atoms": 0.5, "formation_energy_eV_per_atom": -2.462, "structure_is_from": "the Materials Project"}], "energy_above_that_mixture_meV_per_atom": 17}, "structure": {"cell": {"a": 5.125, "c": 6.082}, "sites": [["Li", "1a", 0, 0, 0], ["Tl", "1d", "1/3", "2/3", 0.5], ["Ge", "1e", "2/3", "1/3", 0], ["F", "6l", 0.3654, 0.0576, 0.8302]], "relaxed_in": "r²SCAN", "before_relaxation": {"source": "a calculated one from the Alexandria database", "space_group": "P312", "cell": {"a": 5.27, "c": 6.087}, "sites": [["Li", "1a", 0, 0, 0], ["Tl", "1d", "1/3", "2/3", 0.5], ["Ge", "1e", "2/3", "1/3", 0], ["F", "6l", 0.3674, 0.0617, 0.8274]]}}, "notes_on_the_results": {"notes": ["Through its 6 F, Li shares edges with 3 Ge, and corners with 6 Tl. Through its 6 F, Tl shares corners with 6 Li and 6 Ge. Through its 6 F, Ge shares edges with 3 Li, and corners with 6 Tl.", "No moments survive from a start with parallel spins.", "The band gap is indirect, from a point near k = (0.33, 0.33, 0.2) to M. The least direct gap lies at M. Here k is in the reciprocal axes of the conventional cell."]}, "run_times": {"relaxation_and_ground_state": ["The learned potential PET-MAD, first guess at the structure, which DFT may not use (9 atoms): 11 s on 4 vCPUs (AMD EPYC).", "Our DFT code, r²SCAN single point, 2 runs (9 atoms): 5 s (4×4×4 k-mesh) and 8 s (81 k-points, spin-polarised) on 4 vCPUs (AMD EPYC).", "Our DFT code, r²SCAN relaxation (9 atoms, 81 k-points, 7 steps): 11 s on 4 vCPUs (AMD EPYC).", "Our DFT code, r²SCAN relaxation (9 atoms, 294 k-points, 2 steps): 6 s on 16 vCPUs (AMD EPYC).", "Our DFT code, r²SCAN single point with band energies, 3 runs (9 atoms, 81 k-points): from 8 s (bands at 21 k-points) to 11 s (bands at 68 k-points) on 4 vCPUs (AMD EPYC), summing to 28 s.", "Our DFT code, r²SCAN+SOC single point with band energies (9 atoms, 4×4×4 k-mesh, bands at 8 k-points): 12 s on 4 vCPUs (AMD EPYC).", "Our DFT code, r²SCAN+SOC single point with band energies (9 atoms, 4×4×4 k-mesh, with a search for the band edges over many further k-points): 10 s on 16 vCPUs (AMD EPYC).", "Together these used 9.3 vCPU-minutes."]}}